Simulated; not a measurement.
{"formula": "Rb3U4O12", "space_group": "R-3m", "property": "Bader charges", "method": {"name": "r²SCAN+U (U = 1 eV on uranium), with Bader's analysis of the density", "program": "our DFT code", "known_error": "In our tests on over 100 crystals, our DFT code's and VASP's mean charges of an element differed by 0.01 e in the median, and by about 0.3 e at most, in perchlorates, where our DFT code's match a calculation with all the electrons."}, "notes": ["Sites are numbered by element in the order of the structure's list, and are given only where an element's atoms differ by 0.05 e or more.", "A Bader charge is not an oxidation state: in a salt it's usually smaller, and in an alloy it also counts how the atoms share the space.", "Our own script averages the atoms' charges, and gives any maximum of the density on a bond between two like atoms of a non-metal or metalloid to those atoms.", "The values leave out spin–orbit coupling.", "The remaining notes are on the crystal's structure and ground state.", "The ground state's moments on uranium are the spins alone, without the orbital moments that spin–orbit coupling brings. The real moments on uranium, and their order, may be quite different, or they may vanish.", "In our tests on UO₂, CeO₂ and CeF₃, the gap in r²SCAN+U was about 1 to 3 eV too narrow (against the measured gaps in Chen and Kaltsoyannis, J. Phys. Chem. C 126, 11426, 2022; Lukens et al., Chemical Science, 2023; and Itoh et al., Journal of Luminescence, 2009).", "With spin–orbit coupling a gap in r²SCAN+U is usually too narrow, so it needn't be nearer the real one than the gap without.", "r²SCAN+U can choose the wrong magnetic order, or give one to a crystal that really has none.", "With a U, an order of the f orbitals can distort a crystal far more than it really does."], "caution": "The crystal's structure or ground state is in some doubt; see the notes after the results.", "values": {"mean_charges_e": {"Rb": 0.84, "U": 2.91, "O": -1.18}, "charges_of_unlike_sites_e": {"U1": 3.04, "U2": 2.86}, "mean_basin_volumes_Å3": {"Rb": 21.6, "U": 15.3, "O": 15.3}}, "structure": {"cell": {"a": 12.139, "c": 7.452}, "sites": [["Rb", "9d", 0.5, 0, 0.5], ["U", "3a", 0, 0, 0], ["U", "9e", 0.5, 0, 0], ["O", "18g", 0.2543, 0, 0.5], ["O", "18h", 0.0824, 0.9176, 0.1572]], "relaxed_in": "r²SCAN+U (U = 1 eV on uranium)", "starting_structure": "a calculated one from the Alexandria database"}, "ground_state": {"method": "r²SCAN+U", "program": "our DFT code", "energy_above_hull_meV_per_atom": 24, "magnetic_order": "antiferromagnetic"}, "notes_on_the_results": {"notes": ["The basins leave out 2% of the cell, where the density is under 0.001 electrons per bohr³.", "The remaining notes are on the crystal's structure and ground state.", "The crystal's relaxation began in space group Im-3m with 19 atoms in the primitive cell, and didn't keep that symmetry.", "The ground state's band edges weren't searched for again with spin–orbit coupling, so its gap with that may be too wide."]}, "run_times": {"this_property": ["Our DFT code, r²SCAN+U single point with Bader charges (38 atoms, 54 k-points, spin-polarised): 39 s on 16 vCPUs (AMD EPYC)."]}}